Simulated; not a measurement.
{"formula": "LaRhSi3", "space_group": "I4mm", "property": "relaxed structure and formation energy", "method": {"name": "r²SCAN", "program": "dft", "known_error": "On alloys and other crystals with few anions or none in our tests, it missed measured formation enthalpies by 0.05 eV per atom and volumes by 1.5% on average."}, "notes": ["A learned potential took the relaxation's first steps, and DFT finished it. No distortion of lower symmetry was looked for, except any that an order of spins or orbitals brings, so the crystal may be unstable against one.", "The hull is built from a list of measured and predicted phases of these elements, in the same method. Most of those were relaxed by a learned potential and then loosely by DFT, which in a few left the potential's cell as it was.", "In our tests the cohesive energies of 22 transition metals missed by 0.4 eV per atom on average, and a compound carries its elements' errors in proportion.", "The states at the Fermi level are averaged over about 0.1 eV.", "A label such as Si1 counts that element's sites, in the structure's order.", "The formation energy is relative to double hcp La, fcc Rh and diamond Si.", "Our list of phases has no other structure of this formula, so none was compared."], "structure": {"cell": {"a": 4.272, "c": 9.867}, "sites": [["La", "2a", 0, 0, 0], ["Rh", "2a", 0, 0, 0.3456], ["Si", "2a", 0, 0, 0.5884], ["Si", "4b", 0, 0.5, 0.2383]], "relaxed_in": "r²SCAN", "before_relaxation": {"source": "a calculated one from the Materials Project", "space_group": "I4mm", "cell": {"a": 4.27, "c": 9.869}, "sites": [["La", "2a", 0, 0, 0], ["Rh", "2a", 0, 0, 0.345], ["Si", "2a", 0, 0, 0.5876], ["Si", "4b", 0, 0.5, 0.2375]]}}, "values": {"formation_energy_eV_per_atom": -0.864, "energy_above_hull_meV_per_atom": 0, "cohesive_energy_eV_per_atom": 5.54, "band_gap_eV": 0.0, "states_at_fermi_level_per_eV_per_atom": 0.36, "unenhanced_sommerfeld_coefficient_mJ_per_K2_per_mol_of_atoms": 0.84, "density_g_per_cm3": 6.01, "volume_Å3_per_atom": 18.0, "magnetic_order": "none", "dimensions_of_bonding": 3, "is_polar": true, "nearest_neighbours_Å": {"Rh–Si": 2.38, "La–Si": 3.14}, "neighbours": {"La": "12 Si (4 at 3.14, 4 at 3.18 and 4 at 3.35 Å) and 5 Rh (4 at 3.38 and 1 at 3.41 Å)", "Rh": "5 Si (4 at 2.38 and 1 at 2.40 Å) and 5 La (4 at 3.38 and 1 at 3.41 Å)", "Si1": "1 Rh at 2.40 Å, 4 Si at 2.60 Å and 4 La at 3.14 Å", "Si2": "2 Rh at 2.38 Å, 2 Si at 2.60 Å and 4 La (2 at 3.18 and 2 at 3.35 Å) [4 more Si at 3.02 Å]"}, "lowest_mixture_of_other_formulas": [{"formula": "La2Rh3Si5", "space_group": "Ibam", "share_of_atoms": 0.667, "formation_energy_eV_per_atom": -0.997, "structure_is_from": "the Materials Project"}, {"formula": "LaSi2", "space_group": "I4_1/amd", "share_of_atoms": 0.2, "formation_energy_eV_per_atom": -0.705, "structure_is_from": "the Materials Project"}, {"formula": "Si", "share_of_atoms": 0.133}], "energy_above_that_mixture_meV_per_atom": -58}, "measured": ["The measured Debye temperature is 357 K, from the low-temperature heat capacity, on a polycrystal (Anand et al., arXiv:1108.0193, 2011).", "The measured electron–phonon coupling is about 0.5, by McMillan's formula, from the critical and Debye temperatures, on a polycrystal (Anand et al., arXiv:1108.0193, 2011).", "The measured superconducting critical temperature is 2.16 K, by heat capacity, on a polycrystal (Anand et al., arXiv:1108.0193, 2011).", "The measured Sommerfeld coefficient is 6.04 mJ/K² per mole of formula units, at a low temperature, from the heat capacity, on a polycrystal (Anand et al., arXiv:1108.0193, 2011).", "Measured: Sommerfeld coefficient 1.21 mJ/(K²·mol of atoms) (normal state).", "Measured: Sommerfeld coefficient 1.21 mJ/(K²·mol of atoms) (BaNiSn3 type, heat capacity).", "Measured: band gap 0 eV (tI10 (BaNiSn3 type), a metal, no gap)."], "notes_on_the_results": {"notes": ["The relaxed crystal is itself among the listed phases, one from the Materials Project, and the Materials Project or the COD lists a sample in its space group.", "No lower state came from starting with parallel or opposed spins."]}, "run_times": {"relaxation_and_ground_state": ["r²SCAN single point, 11 runs: from 3 s (5 atoms, 392 k-points, light settings) to 48 s (10 atoms, 216 k-points, spin-polarised, light settings) on 4 vCPUs, summing to 2.5 min.", "r²SCAN single point (10 atoms, 256 k-points, spin-polarised, light settings): 19 s on 16 vCPUs (Intel Xeon).", "r²SCAN relaxation (5 atoms, 432 k-points, 5 steps): 16 s on 4 vCPUs (AMD EPYC).", "r²SCAN single point with band energies (5 atoms, 512 k-points, bands at 210 k-points): 16 s on 4 vCPUs (Intel Xeon).", "Together these used 17 vCPU-minutes."]}}